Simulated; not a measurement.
{"formula": "Ag2Au5Zn3", "space_group": "C2/c", "property": "relaxed structure and formation energy", "method": {"name": "r²SCAN", "program": "dft", "known_error": "On alloys and other crystals with few anions or none in our tests, it missed measured formation enthalpies by 0.05 eV per atom and volumes by 1.5% on average. Its competing phases and elements may have used any of our builds. Put on one zero, their energies agreed within 0.13 meV per atom in nine of ten, but about one magnetic run in fifty ended in another state."}, "notes": ["A learned potential took the relaxation's first steps, and DFT finished it. No distortion of lower symmetry was looked for, except any that an order of spins or orbitals brings, so the crystal may be unstable against one.", "The values with spin–orbit coupling rest on a further run, with no atom moved. All the others leave it out.", "The hull is built from a list of measured and predicted phases of these elements, in the same method. Most of those were relaxed by a learned potential and then loosely by DFT, which in a few left the potential's cell as it was.", "In our tests the cohesive energies of 22 transition metals missed by 0.4 eV per atom on average, and a compound carries its elements' errors in proportion.", "The states at the Fermi level are averaged over about 0.1 eV.", "A label such as Au1 counts that element's sites, in the structure's order.", "The formation energy is relative to fcc Ag, fcc Au and hcp Zn.", "Our list of phases has no other structure of this formula, so none was compared."], "values": {"formation_energy_eV_per_atom": -0.15, "energy_above_hull_meV_per_atom": 26, "cohesive_energy_eV_per_atom": 2.88, "band_gap_eV": 0.0, "states_at_fermi_level_per_eV_per_atom": 0.25, "unenhanced_sommerfeld_coefficient_mJ_per_K2_per_mol_of_atoms": 0.59, "density_g_per_cm3": 13.94, "volume_Å3_per_atom": 16.64, "magnetic_order": "none", "formation_energy_with_spin_orbit_eV_per_atom": -0.155, "band_gap_with_spin_orbit_eV": 0.0, "states_at_fermi_level_with_spin_orbit_per_eV_per_atom": 0.25, "dimensions_of_bonding": 3, "is_polar": false, "nearest_neighbours_Å": {"Au–Zn": 2.54, "Ag–Ag": 2.86}, "neighbours": {"Ag": "2 Ag at 2.86 and 2.90 Å, 7 Au at 2.86 to 3.10 Å and 5 Zn at 2.94 to 3.21 Å", "Au1": "4 Zn (2 at 2.64 and 2 at 2.72 Å), 6 Au (2 at 2.87, 2 at 2.97 and 2 at 3.06 Å) and 2 Ag at 2.95 Å [anticuboctahedron]", "Au2": "4 Zn at 2.54 to 2.88 Å, 3 Au (1 at 2.81 and 2 at 2.89 Å) and 4 Ag at 2.86 to 3.10 Å", "Au3": "4 Zn at 2.61 to 2.77 Å, 6 Au at 2.81 to 3.06 Å and 2 Ag at 2.91 and 3.02 Å [anticuboctahedron]", "Zn1": "8 Au at 2.66 to 2.88 Å, 2 Zn at 2.88 Å and 2 Ag at 3.21 Å [anticuboctahedron]", "Zn2": "6 Au at 2.54 to 2.77 Å, 4 Ag at 2.94 to 3.06 Å and 1 Zn at 3.18 Å"}, "lowest_mixture_of_other_formulas": [{"formula": "AgAu2Zn", "space_group": "P4/mmm", "share_of_atoms": 0.8, "formation_energy_eV_per_atom": -0.162, "structure_is_by_analogy": true}, {"formula": "AuZn", "space_group": "P2_13", "share_of_atoms": 0.2, "formation_energy_eV_per_atom": -0.232, "structure_is_by_analogy": true}], "energy_above_that_mixture_meV_per_atom": 26}, "structure": {"cell": {"a": 9.657, "b": 12.669, "c": 5.459, "beta": 94.8}, "sites": [["Ag", "8f", 0.1252, 0.2373, 0.1205], ["Au", "4e", 0, 0.0344, 0.25], ["Au", "8f", 0.1175, 0.3397, 0.6027], ["Au", "8f", 0.2326, 0.4545, 0.0117], ["Zn", "4e", 0, 0.4636, 0.25], ["Zn", "8f", 0.1378, 0.1399, 0.6099]], "relaxed_in": "r²SCAN", "before_relaxation": {"source": "a calculated one from the Alexandria database", "space_group": "C2/c", "cell": {"a": 9.653, "b": 12.722, "c": 5.627, "beta": 94.85}, "sites": [["Ag", "8f", 0.1258, 0.2403, 0.1235], ["Au", "4e", 0, 0.0366, 0.25], ["Au", "8f", 0.118, 0.3415, 0.6045], ["Au", "8f", 0.2349, 0.4543, 0.0104], ["Zn", "4e", 0, 0.4622, 0.25], ["Zn", "8f", 0.1354, 0.1402, 0.6125]]}}, "notes_on_the_results": {"notes": ["The AuZn in the mixture lies 10 meV per atom below a measured form, which is in space group Pm-3m (COD 1510322).", "The relaxed crystal is itself among the listed phases, one from Alexandria.", "No lower state came from starting with parallel spins."]}, "run_times": {"relaxation_and_ground_state": ["The learned potential PET-MAD, first guess at the structure, which DFT may not use (20 atoms): 15 s on 4 vCPUs (Intel Xeon).", "r²SCAN single point (20 atoms, 30 k-points, spin-polarised): 51 s on 4 vCPUs (Intel Xeon).", "r²SCAN single point, 4 runs (20 atoms): from 17 s (120 k-points, spin-polarised, light settings) to 32 s (120 k-points, light settings) on 16 vCPUs, summing to 1.8 min.", "r²SCAN relaxation, 2 runs (20 atoms): 33 s (120 k-points, 6 steps) and 55 s (288 k-points, 5 steps) on 16 vCPUs (Intel Xeon).", "r²SCAN single point with band energies (20 atoms, 144 k-points, bands at 228 k-points): 80 s on 16 vCPUs (Intel Xeon).", "r²SCAN single point with density of states (20 atoms, 54 k-points, 432-point k-mesh for the density of states): 32 s on 16 vCPUs (Intel Xeon).", "r²SCAN+SOC single point with density of states (20 atoms, 54 k-points, 432-point k-mesh for the density of states): 2.5 min on 16 vCPUs (Intel Xeon).", "Together these used 2.1 vCPU-hours."]}}